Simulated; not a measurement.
{"series": "The residual resistivity of amorphous Ti–N–O with about 10 at.% O", "what_changes": "the share of N, in place of Ti", "about": "These values are gathered from the members' own records, and the series may have further members that aren't given here. A pair of members is compared in the methods that have both. The methods disagree on it if two put it in opposite orders, each by more than any stated margin, and it's otherwise too close to tell if one is within that margin. Signs are counted likewise. A percentage is null where the mean size is within the margin. Agreement between methods doesn't show that they're right.", "quantities": [{"quantity": "the residual resistivity, in µΩ·cm", "methods_and_checks": ["The Kubo–Greenwood formula on plane-wave DFT in VASP, with our own extrapolation from an added scattering rate η to none, in three glasses of about 140 atoms that a learned potential quenched, with their atoms at rest after relaxations by a learned potential and then PBEsol. The cells' scatter leaves a value unsure by several per cent or more, in all the methods alike, so close members' order is unsure. We haven't tested the size of the glass's cell, or the speed of its quench. This method missed its lab check on glasses. r²SCAN (or PBEsol, for one with moments) was off by a factor of 1.5 on average, where our limit for passing is 1.35, against the measured resistivities of 14 amorphous alloys of transition metals with Si, Al or N. It was too low for 12 of them, and sevenfold too low for the richest in Si. It also put two of Ti with Si in the wrong order, among three pairs that differ only in composition. All were of two elements, only one had N, and none had Cu, Ru, Rh, Ir, B, C, O or two transition metals."], "members": [{"member": "17.9 at.% N", "note": "A glass began to crystallise in its first quench, and was cooled again faster.", "r²SCAN": 215.0, "PBEsol": 194.0, "LDA": 189.0}, {"member": "35.7 at.% N", "note": "A glass began to crystallise in its first quench, and was cooled again faster. A glass has some crystalline order, by its bonds' orientations or its Bragg peaks.", "r²SCAN": 257.0, "PBEsol": 241.0, "LDA": 238.0}], "agreement": {"margin": 10.0, "all methods": {"on_each_member's_sign": {"agree": 2, "disagree": 0}, "on_each_pair's_order": {"agree": 1, "disagree": 0}}, "PBEsol against r²SCAN": {"on_each_member's_sign": {"agree": 2, "disagree": 0}, "on_each_pair's_order": {"agree": 1, "disagree": 0}, "mean_difference": -18.5, "mean_absolute_difference_as_percent_of_the_mean_size": 7.8, "mean_absolute_difference_in_changes_between_members_as_percent_of_their_mean_size": 11.9}, "LDA against r²SCAN": {"on_each_member's_sign": {"agree": 2, "disagree": 0}, "on_each_pair's_order": {"agree": 1, "disagree": 0}, "mean_difference": -22.5, "mean_absolute_difference_as_percent_of_the_mean_size": 9.5, "mean_absolute_difference_in_changes_between_members_as_percent_of_their_mean_size": 16.7}}}]}